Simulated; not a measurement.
{"formula": "MgNi(TeO3)2", "space_group": "C2/c", "property": "band gap", "method": {"name": "HSE06, without phonons or spin–orbit coupling, but for the values that name the coupling", "program": "dft", "known_error": "In our tests on 44 magnetic insulators of 3d metals, HSE06 missed the measured gap, mostly an edge of absorption, by 0.7 eV on average, and was usually too wide."}, "notes": ["Whether the gap is direct is judged in the zone of the magnetic cell, which is twice as large as the crystal's primitive cell and folds its bands.", "Excitations within a partly filled d shell can absorb light far below this gap.", "That is with the moments along c, and is only an estimate, since a magnet's band edges may be other states in the two methods.", "The remaining notes are on the crystal's structure and ground state.", "r²SCAN+U can choose the wrong magnetic order, or give one to a crystal that really has none."], "structure": {"cell": {"a": 9.406, "b": 10.606, "c": 4.995, "beta": 94.17}, "sites": [["Mg", "4e", 0, 0.2295, 0.25], ["Ni", "4e", 0, 0.9235, 0.25], ["Te", "8f", 0.1908, 0.3763, 0.709], ["O", "8f", 0.1066, 0.3539, 0.0324], ["O", "8f", 0.1208, 0.0817, 0.1152], ["O", "8f", 0.1392, 0.2035, 0.5883]], "relaxed_in": "r²SCAN+U (U = 2.4 eV on Ni)", "starting_structure": "a calculated one from the Alexandria database"}, "values": {"band_gap_eV": 3.81, "gap_type": "indirect", "least_direct_gap_eV": 3.9, "band_gap_with_spin_orbit_eV": 3.79, "sizes_of_the_largest_moments_within_atomic_spheres_μB": {"Ni": 1.72}}, "ground_state": {"method": "r²SCAN+U", "program": "dft", "energy_above_hull_meV_per_atom": 138, "band_gap_eV": 2.91, "band_gap_with_spin_orbit_eV": 2.89, "magnetic_order": "antiferromagnetic"}, "notes_on_the_results": {"notes": ["The gap with spin–orbit coupling is HSE06's, less the 0.02 eV that the coupling takes from the gap in r²SCAN+U on this structure."]}, "run_times": {"this_property": ["HSE06 single point with band energies (40 atoms, 18 k-points, bands at 7 k-points, spin-polarised): 1.7 min on 32 vCPUs (AMD EPYC)."]}}